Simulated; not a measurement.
{"formula": "V2Te2O9", "space_group": "P2_1/c", "property": "point defect", "of": {"defect": "Sb on Te's site", "site": ["Te", "4e", 0.4565, 0.2207, 0.5623]}, "method": {"name": "HSE06 supercell at one k-point, with the atoms held where r²SCAN left them after a search in PBEsol, and corrected for its size", "program": "VASP 6.6.1, with our DFT code for the band gap and the permittivities, and pydefect 0.10.1 for the correction"}, "notes": ["Charges from +1 to −1 were calculated, in a supercell of 104 atoms whose images lie 12.0 Å apart. There, at one mean-value k-point, away from Γ, VASP relaxed nine defect structures with PBEsol, and then, with r²SCAN, the best at each charge that the defect held. A relaxation stops, often at its first step in the second functional, once it is predicted to gain under 4 meV more in the first or 8 meV in the second, and that gain is counted. One that runs out of steps may have up to 50 meV left. The size correction (after Kumagai and Oba) uses a static permittivity of 14 to 22 by axis. Of two sites it is on the one that is lowest at a charge of −1, by 0.20 eV in PBEsol. Its other charges were started only there, and on another site its levels may differ.", "VASP then ran HSE06 on four of the defect's structures and on the perfect cell, with the atoms held. Those are the states that were stable in r²SCAN or might become so, and the hybrid hasn't tested any other charge. The valence-band top is the perfect cell's highest level, moved by r²SCAN's step from its k-point to the true top, and the gap of 3.2 eV is HSE06's by our DFT code. These values leave out spin–orbit coupling, which hardly changes the ground state's gap.", "Only the nearest neighbours are listed, so longer bonds may be left out.", "In such a compound of V, HSE06's gap may be too wide as well as too narrow, and the levels' depths err with it.", "The remaining notes are on the crystal's structure and ground state.", "In our tests on thirteen oxides of pentavalent V, the gap in r²SCAN was from 13% narrower than the measured one to 30% wider, and more often wider."], "caution": "Some of these results are doubtful; see the notes after them.", "values": {"host_band_gap_eV": 3.23, "stable_charges": [1, -1], "transition_levels": [{"charges": "+1/-1", "above_valence_band_eV": 1.13, "below_conduction_band_eV": 2.1}]}, "structure": {"cell": {"a": 7.23, "b": 9.583, "c": 10.112, "beta": 93.96}, "sites": [["V", "4e", -0.0012, 0.249, 0.0397], ["V", "4e", 0.2915, 0.537, 0.2645], ["Te", "4e", 0.1377, 0.0205, 0.2881], ["Te", "4e", 0.4565, 0.2207, 0.5623], ["O", "4e", 0.0727, 0.6378, 0.57], ["O", "4e", 0.0611, 0.6394, 0.3058], ["O", "4e", 0.0951, 0.0601, 0.6739], ["O", "4e", 0.1695, 0.1512, 0.4292], ["O", "4e", 0.1906, 0.6417, 0.9498], ["O", "4e", 0.2435, 0.1963, 0.125], ["O", "4e", 0.3472, 0.0422, 0.8983], ["O", "4e", 0.4081, 0.7024, 0.2802], ["O", "4e", 0.4452, 0.0418, 0.6433]], "relaxed_in": "r²SCAN", "starting_structure": "a measured one from the Crystallography Open Database"}, "ground_state": {"method": "r²SCAN", "program": "our DFT code", "energy_above_hull_meV_per_atom": 0, "magnetic_order": "none"}, "notes_on_the_results": {"notes": ["As the Fermi level rises through the gap, the defect's charge goes from +1 to −1. (+1/−1) lies 1.13 eV above the valence-band top and 2.10 eV below the conduction-band bottom. It takes more than one electron at once (negative U), and there the charge 0 lies 0.15 eV higher.", "Counting from the valence-band top, the study from r²SCAN's energies, in the same gap, has (+1/−1) at 1.18 eV.", "At a charge of −1, it has 3 O at 1.99 to 2.05 Å, where Te had 3 O at 1.88 to 1.95 Å. At a charge of +1, it has 6 O at 1.93 to 2.23 Å, where Te had 3 O at 1.88 to 1.95 Å, and 2 O atoms have moved 0.7 to 0.8 Å towards the defect's site.", "At a charge of +1, HSE06 leaves a force of 0.7 eV/Å, net of any in the perfect cell, on an atom, so that state might gain up to some tenths of an eV by relaxing."], "on_the_method": {"known_error": "Twenty donors' levels were 0.13 eV from measured ones on average, but the eight deeper than 0.1 eV were 0.3 off and the worst 1.2."}}, "run_times": {"this_property": ["Our DFT code, r²SCAN single point (52 atoms, 16 k-points): 13 s on 16 vCPUs (AMD EPYC).", "Our DFT code, HSE06 single point with band energies (52 atoms, 16 k-points, bands at 3 k-points): 6.9 min on 32 vCPUs (AMD EPYC).", "Our DFT code, r²SCAN single point with band energies (52 atoms, 36 k-points, bands at 4 k-points): 22 s on 16 vCPUs (AMD EPYC).", "Our DFT code, r²SCAN DFPT Γ-point phonons, permittivity and Born charges with their ground state (52 atoms, 24 k-points, further k-points of its own for the field's response): 5.8 min on 16 vCPUs (AMD EPYC).", "pydefect, finite-size charge corrections, 18 runs: 2 to 3 s each on 4 vCPUs, summing to 43 s.", "Its runs, timed or not, include those on the perfect crystal, and the semilocal search for the defect's structures."]}}